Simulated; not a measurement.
{"formula": "LiZnSb", "space_group": "F-43m", "property": "effective masses", "method": {"name": "r²SCAN without spin–orbit coupling or phonons, as the bare bands' conductivity masses, averaged over each edge's carriers at 300 K", "program": "The DFT code and BoltzTraP2 26.3.1", "known_error": "In our tests against HSE06 with spin–orbit coupling, r²SCAN's mean masses were 8% off for the electrons of 12 semiconductors and 13% off for the holes of nine, which were mostly too light."}, "notes": ["The distance to the next band is the least at one k-point, among the states within 0.1 eV of the edge.", "Spin–orbit coupling on its heavy atoms can change the masses markedly.", "Spin–orbit coupling splits a degenerate valence top, and in our tests on nine cubic crystals made the holes' density-of-states mass 1.8 times lighter.", "The remaining notes are on the crystal's structure and ground state.", "The gap in r²SCAN is typically 20 to 30% too narrow, by our tests.", "With spin–orbit coupling a gap in r²SCAN is usually too narrow, so it needn't be nearer the real one than the gap without."], "caution": "Some of these results are doubtful; see the notes after them.", "values": {"electron_mass_mₑ": 0.29, "electron_density_of_states_mass_mₑ": 1.3, "effective_density_of_conduction_states_at_300_K_per_cm3": 3.6e+19, "conduction_bottom_at": "X", "distance_to_the_next_conduction_band_eV": 0.18, "hole_mass_mₑ": 0.26, "hole_density_of_states_mass_mₑ": 0.97, "effective_density_of_valence_states_at_300_K_per_cm3": 2.4e+19, "valence_top_at": "Γ", "distance_to_the_next_valence_band_eV": 0.0}, "structure": {"cell": {"a": 6.344}, "sites": [["Li", "4a", 0, 0, 0], ["Zn", "4b", 0.5, 0.5, 0.5], ["Sb", "4c", 0.25, 0.25, 0.25]], "relaxed_in": "r²SCAN", "starting_structure": "a calculated one from the Materials Cloud three-dimensional crystals database, as copied in the data set Massive Atomic Diversity"}, "ground_state": {"method": "r²SCAN", "program": "dft", "energy_above_hull_meV_per_atom": 10, "magnetic_order": "none"}, "notes_on_the_results": {"notes": ["The conduction band comes within 0.02 eV of its bottom at Γ too.", "Three bands meet at the valence top.", "HSE06 puts a band edge in another valley, so the masses may differ from these.", "The remaining notes are on the crystal's structure and ground state.", "The crystal lies 10 meV per atom above another structure of this formula, one from Alexandria in space group F-43m too but with its atoms arranged differently.", "Another structure of this formula, one from the Materials Project in space group P6_3mc, lies 6 meV per atom below the crystal."]}, "run_times": {"this_property": ["r²SCAN single point with band energies, 6 runs (3 atoms, 5×5×5 k-mesh): from 5 s (bands at 35 k-points) to 12 s (bands at 320 k-points) on 4 vCPUs (AMD EPYC), summing to 45 s.", "BoltzTraP2, band interpolation and Boltzmann transport (3 atoms, 5 bands, 644 irreducible k-points): 29 s on 4 vCPUs (Intel Xeon).", "Together these used 4.9 vCPU-minutes."]}}